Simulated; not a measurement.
{"formula": "ThCl4", "space_group": "I4_1/a", "property": "effective masses", "method": {"name": "r²SCAN+rVV10 without spin–orbit coupling or phonons, as the bare bands' conductivity masses, averaged over each edge's carriers at 300 K", "program": "The DFT code and BoltzTraP2 26.3.1"}, "notes": ["A carrier's mass is the harmonic mean over directions.", "The distance to the next band is the least at one k-point, among the states within 0.1 eV of the edge.", "In reality an actinide's 5f bands are much changed by spin–orbit coupling and by correlation, which are left out, so the figures for any edge that is made of them are only a rough guide.", "Coordinates of k are in the reciprocal axes of the conventional cell.", "The remaining notes are on the crystal's structure and ground state.", "The gap of a halide in r²SCAN+rVV10 is typically 25 to 35% too narrow, by our tests."], "caution": "Some of these results are doubtful; see the notes after them.", "structure": {"origin_choice": 2, "cell": {"a": 6.379, "c": 12.963}, "sites": [["Th", "4a", 0, 0.25, 0.125], ["Cl", "16f", 0.1624, 0.0266, 0.2981]], "relaxed_in": "r²SCAN+rVV10", "starting_structure": "a calculated one from the Materials Project"}, "values": {"electron_mass_mₑ": 17, "electron_masses_by_direction_mₑ": {"in the ab plane": 19, "along c": 14}, "electron_density_of_states_mass_mₑ": 25, "effective_density_of_conduction_states_at_300_K_per_cm3": 3.2e+21, "conduction_bottom_at": "near k = (0.2, 0.47, 0)", "distance_to_the_next_conduction_band_eV": 0.0, "hole_mass_mₑ": 0.89, "hole_masses_by_direction_mₑ": {"in the ab plane": 1.8, "along c": 0.44}, "hole_density_of_states_mass_mₑ": 1.1, "effective_density_of_valence_states_at_300_K_per_cm3": 2.8e+19, "valence_top_at": "Γ", "distance_to_the_next_valence_band_eV": 0.25}, "ground_state": {"method": "r²SCAN+rVV10", "program": "dft", "energy_above_hull_meV_per_atom": 0, "magnetic_order": "none"}, "notes_on_the_results": {"notes": ["HSE06 puts the conduction bottom at Γ, so the electrons' masses may differ from these.", "A check of the slopes at some points suggests that the interpolation makes the electrons about 8% too heavy."], "on_the_method": {"known_error": "We have no test on bands as narrow as its electrons', whose masses depend strongly on the functional, and whose real carriers often hop as small polarons."}}, "run_times": {"this_property": ["r²SCAN+rVV10 single point with band energies, 2 runs (10 atoms, 32 k-points): 7 s (bands at 1 k-point) and 13 s (bands at 34 k-points) on 4 vCPUs (AMD EPYC).", "r²SCAN+rVV10 single point with band energies, 5 runs (10 atoms, 32 k-points): from 6 s (bands at 69 k-points) to 16 s (bands at 235 k-points) on 16 vCPUs (AMD EPYC), summing to 58 s.", "BoltzTraP2, band interpolation and Boltzmann transport (10 atoms, 15 bands, 489 irreducible k-points): 19 s on 4 vCPUs (Intel Xeon).", "Together these used 18 vCPU-minutes."]}}